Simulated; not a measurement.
{"formula": "Sr2YPdO6", "space_group": "Fm-3m", "property": "orbital make-up of the electronic states", "method": {"name": "r²SCAN, with Löwdin's projections of the states", "program": "our DFT code", "known_error": "In our tests on 61 crystals, our DFT code and VASP agreed within 0.05 eV on a centre and 1 point on a share nine times in ten, but another choice of orbitals often changes a share by 10 to 60% of itself, and typically moves a centre by 0.1 eV, or by 0.3 for an early metal's d and 0.7 for a metal's p."}, "notes": ["Our DFT code projects the states on free atoms' orbitals, made orthogonal by Löwdin's method, and our own script averages over energy, so counts and shares are approximate.", "A shell's centre is the mean energy of the middle 80% of its filled states, over all its element's atoms, and its marks are the means around their 10% and 90% points. Its count includes its share of the bonds, so a formally empty shell has one too.", "What a shell has below the lowest energy that is counted, as in the 2s bands of N, O and F, is left out, so its count can be short.", "Energies are from the Fermi level, and states are counted down to −12 eV. A shell may have gaps between its marks, so its centre is a mean and needn't be a level. Weight in a distant band can pull a mark far out, and the centre too.", "Densities of states are of both spins, and are converged to about 5%, except beside narrow peaks and in dips. Those at the Fermi level are averaged over about 0.1 eV, so beside a steep edge they take in its tail.", "The rest of the states lies in shells that aren't named, such as most elements' outer s, or in no orbital, as between the atoms. Most metals' empty p shells aren't projected on, so their neighbours' counts and shares take in part of that weight.", "The empty d shell of Sr is projected on for the shares, and not for the counts.", "The d shells of Sr and Y are wide enough to take in part of the neighbours' states, so their weight in the filled states and at the Fermi level can be too high.", "The remaining notes are on the crystal's structure and ground state.", "Without a U, r²SCAN can turn an insulating oxide or halide with moments into a metal.", "r²SCAN can give a metal moments that are too large, or that the real one lacks, and can choose the wrong order."], "caution": "The crystal's structure or ground state is in some doubt; see the notes after the results.", "values": {"filled_shells": {"Y 4d": {"electrons_per_atom": 1.4, "centre_eV": -2.55, "lower_mark_eV": -5.2, "upper_mark_eV": -1.1}, "Pd 4d": {"electrons_per_atom": 7.5, "centre_eV": -4.37, "lower_mark_eV": -5.7, "upper_mark_eV": -0.5}, "O 2p": {"electrons_per_atom": 5.0, "centre_eV": -1.94, "lower_mark_eV": -4.8, "upper_mark_eV": -0.4}}, "states_at_the_fermi_level_per_eV_per_atom": 0.44, "mean_states_per_eV_per_atom_in_ranges_from_the_fermi_level": {"−1.5 to 0 eV": 1.1, "−0.3 to 0 eV": 0.87, "0 to 0.3 eV": 0.33, "0 to 1.5 eV": 0.067}, "shares_at_the_fermi_level_percent": {"O 2p": 69, "Pd 4d": 25, "Sr 4d": 3, "the rest": 2}, "states_at_the_fermi_level_per_eV_per_atom_of_its_element": {"Sr 4d": 0.068, "Y 4d": 0.019, "Pd 4d": 1.11, "O 2p": 0.51}}, "structure": {"cell": {"a": 8.211}, "sites": [["Sr", "8c", 0.25, 0.25, 0.25], ["Y", "4a", 0, 0, 0], ["Pd", "4b", 0.5, 0.5, 0.5], ["O", "24e", 0.2634, 0, 0]], "relaxed_in": "r²SCAN", "starting_structure": "a calculated one from the Alexandria database"}, "ground_state": {"method": "r²SCAN", "program": "our DFT code", "energy_above_hull_meV_per_atom": 89, "magnetic_order": "ferromagnetic"}, "notes_on_the_results": {"notes": ["Within 1.5 eV of the Fermi level the density of states, per eV and atom and averaged over about 0.1 eV, is highest (1.38) at −1.30 eV. It stays above half of that from −2.18 to −0.08 eV, which reaches beyond those 1.5 eV. Within 1.5 eV of the Fermi level it is lowest (0.000) at +1.40 eV.", "The remaining notes are on the crystal's structure and ground state.", "The Pd ions lie on a symmetry axis and, by a rough count from the net moment, may have their d level partly filled. Uniform strains that split it led to no clearly lower state, but no run started from a Jahn–Teller distortion that alternates from ion to ion. So r²SCAN could have missed a gap that needs such a distortion, or an order of the orbitals or charges."]}, "run_times": {"this_property": ["Our DFT code, r²SCAN single point with density of states, 2 runs (10 atoms, 8×8×8 k-mesh, 14×14×14 k-mesh for the density of states, spin-polarised): 9 s each on 16 vCPUs (AMD EPYC).", "Of these, the runs added for the analysis of the shells (methods run: r²SCAN) used 2.4 vCPU-minutes.", "Of these, the runs added for the analysis of the Fermi level (methods run: r²SCAN) used 2.4 vCPU-minutes.", "A calculation may also rest on runs that weren't added for it."]}}